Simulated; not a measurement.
{"material": "amorphous In₆₃Ge₂₈Sn₉ oxide", "family": "amorphous oxide semiconductors", "design": {"base": "In", "second": "Sn", "second_percent": 9, "third": "Ge", "third_percent": 28, "fourth": null, "fourth_percent": 0}, "nominal_atomic_percent": {"Ge": 10.43, "In": 23.46, "O": 62.76, "Sn": 3.35}, "method": "One cell of this glass, which learned potentials quenched from the melt and DFT then relaxed. One cell's values scatter about the glass's. Springs kept the hot anions from pairing. So fast a quench leaves more disorder than a real glass has, and the composition may really crystallise or unmix. VASP then calculated the cells in r²SCAN+rVV10 at one k-point, without spin. A cell counts as relaxed if no force is over 0.15 eV/Å. A learned potential proposes how the ions follow a strain or a field, and directions in which it slides are pinned. That can leave one cell's modulus a fifth too high. The moduli are Voigt's averages, an upper bound. Neighbours are counted within 1.32 times the cation's usual distance to its three nearest anions, and their means are over the cations. The mean bond length averages each kind of bond's median. The formation energy is from the elements' crystals and molecules, whose runs had their own cutoff and k-meshes, with no correction. The electrons' responses are plain r²SCAN's. ε∞ is from our DFT code, by perturbation theory on a 3×3×3 mesh, with the cells as VASP had relaxed them. The ions' part of κ is VASP's, with Born charges from a finite field at one k-point. The spectrum is VASP's, of independent electrons on a 3×3×3 mesh, with the empty bands raised by HSE06's shift. Tauc's line is fitted where α is 30,000 to 200,000 per cm, and no gap is given where it ends well below the cells' lowest transitions. The index is at 633 nm, from our DFT code's ε∞, with that spectrum's dispersion.", "check_against_measurements": {"summary": "Against measurements on dense films and bulk glasses of oxides and oxynitrides, this method's mean error, and its root-mean-square error in a change, were: density 1% low and 5% (45 cases); Young's modulus 18% low and 21% (29 cases); index 1% high and 3% (34 cases); dielectric constant κ 3% low and 37% (76 cases); Tauc gap 13% low and 23% (31 cases, and 1 with no value). Over amorphous materials of all sorts, they were 1% high and 2% for 50 bond lengths, and 1% high and 13% for 53 coordination numbers. No formation energy or thermal conductivity was compared. Those cases had ε∞ from VASP's finite field at one k-point, so the index and κ with our DFT code's ε∞ haven't been compared with measurements.", "properties": {"density": {"bar": "met", "least_change_taken_as_resolved": "12%"}, "Young's modulus": {"bar": "missed, with an error in a change of 21% (23% among films), against a bar of 11% and 64% for predicting no change", "least_change_taken_as_resolved": "26%"}, "refractive index": {"bar": "missed, with an error in a change of 4.1% among films, against a bar of 3.5% and 19% for predicting no change", "least_change_taken_as_resolved": "7%"}, "dielectric constant κ": {"bar": "missed, with an error in a change of 37% (45% among films), against a bar of 15% and 90% for predicting no change", "least_change_taken_as_resolved": "57%"}, "mean bond length": {"bar": "missed, with an error in a change of 2.7% among films, against a bar of 2% and 22% for predicting no change", "least_change_taken_as_resolved": "4%"}, "mean coordination number": {"bar": "missed, with an error in a change of 13% (15% among films), against a bar of 10% and 69% for predicting no change", "least_change_taken_as_resolved": "17%"}}}, "atoms_in_the_cell": {"Ge": 11, "In": 24, "O": 64, "Sn": 3}, "density_g_per_cm3": 6.346, "youngs_modulus_gpa": 118.416, "mean_coordination": 5.447, "mean_bond_length_angstrom": 2.069, "formation_energy_ev_per_atom": -1.796, "static_dielectric_constant": 14.469, "refractive_index": 2.085, "bulk_modulus_gpa": 117.985, "shear_modulus_gpa": 44.426, "electronic_dielectric_constant": 4.147, "hse06_gap_between_levels_at_gamma_ev": 2.454, "failures": [], "structure_from_the_learned_potential": {"cubic_cell_side_angstrom": 10.906, "positions_angstrom": {"Ge": [[5.392, 1.148, 1.073], [10.659, 2.511, 7.225], [7.565, 2.293, 4.288], [9.358, 4.987, 4.101], [0.872, 10.677, 0.806], [5.842, 6.123, 0.731], [3.977, 9.213, 0.579], [4.418, 1.133, 8.142], [2.854, 2.375, 5.805], [3.049, 6.45, 1.788], [2.095, 3.258, 8.956]], "In": [[0.129, 1.866, 3.569], [5.61, 3.657, 9.564], [1.973, 5.014, 4.181], [10.137, 9.092, 8.487], [5.993, 10.206, 4.799], [6.009, 5.286, 4.24], [7.902, 3.403, 1.506], [8.571, 0.136, 2.364], [0.364, 5.788, 7.046], [7.413, 9.353, 10.673], [3.106, 8.104, 5.118], [2.883, 0.006, 3.257], [7.576, 0.453, 7.514], [7.814, 3.683, 7.017], [5.161, 8.528, 7.905], [0.072, 4.299, 0.757], [2.975, 2.951, 1.598], [2.707, 6.522, 9.556], [7.945, 7.636, 2.866], [0.343, 8.324, 3.336], [8.343, 7.903, 6.151], [9.745, 1.33, 9.956], [2.311, 9.8, 8.664], [8.258, 6.404, 9.239]], "O": [[9.019, 9.925, 6.78], [4.044, 1.255, 6.392], [2.142, 1.647, 4.398], [4.096, 7.924, 1.77], [9.88, 7.339, 2.136], [4.423, 6.521, 8.3], [3.581, 8.439, 9.991], [1.592, 3.038, 6.851], [7.335, 4.589, 8.785], [2.888, 1.621, 8.877], [6.68, 7.301, 10.649], [10.288, 8.25, 5.171], [7.171, 1.915, 5.968], [3.261, 8.74, 7.069], [7.316, 8.666, 4.541], [6.039, 4.622, 6.233], [4.145, 5.85, 0.277], [9.987, 4.149, 7.16], [0.97, 7.919, 9.393], [0.805, 8.973, 1.339], [6.5, 4.529, 0.393], [1.331, 1.068, 1.975], [5.993, 1.841, 8.497], [6.957, 0.692, 3.674], [10.894, 5.391, 4.805], [4.236, 9.594, 4.051], [0.678, 10.115, 7.388], [8.118, 6.191, 4.523], [8.978, 2.104, 3.07], [9.991, 0.173, 0.813], [1.905, 3.491, 10.797], [6.32, 6.362, 2.406], [4.604, 2.41, 0.119], [2.229, 6.116, 6.104], [9.692, 7.031, 7.637], [0.852, 10.709, 9.959], [2.854, 10.418, 1.087], [7.11, 1.427, 1.02], [3.534, 3.904, 5.235], [9.476, 2.976, 0.239], [4.367, 10.443, 8.829], [1.605, 9.618, 4.489], [4.31, 1.444, 2.464], [1.607, 6.283, 0.711], [6.042, 10.176, 6.821], [5.428, 10.284, 0.512], [7.147, 7.791, 7.935], [2.111, 7.011, 3.328], [8.664, 3.645, 5.011], [0.421, 2.412, 8.892], [9.959, 5.768, 10.539], [9.2, 8.286, 10.158], [6.607, 3.47, 3.307], [8.295, 10.691, 9.395], [4.641, 6.599, 5.161], [1.526, 5.018, 8.704], [9.333, 4.737, 2.381], [9.045, 1.917, 7.969], [10.598, 1.462, 5.743], [3.496, 4.901, 2.591], [7.649, 9.333, 1.769], [1.087, 3.645, 2.664], [3.878, 3.909, 8.333], [10.243, 10.654, 3.661]], "Sn": [[10.794, 7.48, 0.252], [4.168, 5.309, 6.735], [10.709, 10.23, 5.596]]}}, "structure_relaxed_by_dft": {"cubic_cell_side_angstrom": 10.889, "positions_angstrom": {"Ge": [[5.393, 1.146, 1.075], [10.635, 2.519, 7.209], [7.538, 2.288, 4.27], [9.34, 4.984, 4.098], [0.869, 10.661, 0.807], [5.83, 6.122, 0.729], [3.97, 9.2, 0.573], [4.431, 1.114, 8.132], [2.856, 2.367, 5.8], [3.045, 6.432, 1.789], [2.092, 3.241, 8.942]], "In": [[0.127, 1.877, 3.559], [5.591, 3.664, 9.554], [1.975, 5.004, 4.184], [10.124, 9.098, 8.486], [5.975, 10.211, 4.8], [5.968, 5.267, 4.219], [7.898, 3.395, 1.491], [8.553, 0.125, 2.368], [0.362, 5.798, 7.041], [7.403, 9.344, 10.649], [3.105, 8.095, 5.113], [2.88, 10.888, 3.251], [7.569, 0.449, 7.502], [7.793, 3.672, 7.006], [5.157, 8.502, 7.898], [0.084, 4.302, 0.751], [2.971, 2.939, 1.601], [2.691, 6.501, 9.544], [7.927, 7.627, 2.873], [0.343, 8.299, 3.336], [8.328, 7.894, 6.142], [9.739, 1.327, 9.943], [2.312, 9.804, 8.654], [8.253, 6.392, 9.223]], "O": [[9.01, 9.917, 6.765], [4.052, 1.241, 6.378], [2.142, 1.644, 4.39], [4.087, 7.914, 1.77], [9.859, 7.323, 2.135], [4.417, 6.502, 8.297], [3.561, 8.417, 9.973], [1.59, 3.043, 6.838], [7.303, 4.599, 8.758], [2.881, 1.585, 8.849], [6.653, 7.302, 10.617], [10.287, 8.227, 5.18], [7.142, 1.892, 5.949], [3.26, 8.744, 7.058], [7.332, 8.699, 4.532], [6.027, 4.604, 6.216], [4.13, 5.83, 0.277], [9.963, 4.163, 7.15], [0.96, 7.904, 9.38], [0.815, 8.952, 1.343], [6.505, 4.532, 0.386], [1.329, 1.08, 1.972], [5.997, 1.846, 8.491], [6.913, 0.697, 3.634], [10.881, 5.383, 4.804], [4.236, 9.568, 4.035], [0.69, 10.108, 7.368], [8.096, 6.19, 4.532], [8.964, 2.097, 3.063], [9.97, 0.171, 0.822], [1.912, 3.474, 10.783], [6.299, 6.362, 2.407], [4.598, 2.409, 0.121], [2.232, 6.107, 6.104], [9.671, 7.033, 7.631], [0.822, 10.682, 9.933], [2.847, 10.42, 1.06], [7.116, 1.422, 0.986], [3.543, 3.896, 5.231], [9.479, 2.974, 0.234], [4.388, 10.411, 8.841], [1.607, 9.606, 4.482], [4.307, 1.436, 2.47], [1.592, 6.26, 0.721], [6.028, 10.156, 6.821], [5.429, 10.262, 0.527], [7.135, 7.778, 7.927], [2.112, 6.995, 3.327], [8.637, 3.639, 5.001], [0.421, 2.396, 8.875], [9.932, 5.757, 10.524], [9.184, 8.274, 10.15], [6.587, 3.468, 3.282], [8.304, 10.668, 9.372], [4.648, 6.607, 5.167], [1.506, 5.005, 8.699], [9.316, 4.732, 2.374], [9.022, 1.926, 7.953], [10.587, 1.464, 5.728], [3.519, 4.892, 2.606], [7.649, 9.306, 1.757], [1.092, 3.655, 2.666], [3.857, 3.89, 8.321], [10.227, 10.634, 3.655]], "Sn": [[10.769, 7.468, 0.257], [4.166, 5.301, 6.731], [10.7, 10.217, 5.585]]}}, "run_times": ["r²SCAN response to a field in our DFT code, 4 runs (102 atoms): 28 to 34 s each on one H100."]}